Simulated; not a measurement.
{"formula": "LiBaPu2Br8", "space_group": "P2/m", "property": "band gap", "method": {"name": "HSE06, without phonons or spin–orbit coupling", "program": "dft", "known_error": "We have no test on such magnets, and in our tests on four magnetic dioxides of actinides HSE06 missed the measured gap by 0.3 eV on average."}, "notes": ["HSE06 with spin–orbit coupling isn't set up here for magnets.", "Spin–orbit coupling, which is left out, splits a partly filled f shell, and may change this gap markedly.", "Coordinates of k are in the reciprocal axes of the conventional cell.", "The remaining notes are on the crystal's structure and ground state.", "A partly filled 5f shell has several states in r²SCAN, and a calculation can end in one that is up to 0.1 eV per atom above the lowest, with another gap and another ranking of the magnetic orders. In our tests, r²SCAN's volumes for metals with moments on plutonium ran from 6% too small to 10% too large. In our tests, r²SCAN put plutonium's dihalides, Pu₂Cl₅ and Pu₂Br₅ 50 to 150 meV per atom below mixtures of the metal and the trihalide. That is doubtful, since a study of the phase diagram of Pu and PuCl₃ found no lower chloride (Los Alamos report LADC-5728).", "The ground state's moments on plutonium are the spins alone, without the orbital moments that spin–orbit coupling brings. The real moments on plutonium, and their order, may be quite different, and in many such metals they vanish.", "Without a U, r²SCAN+rVV10 can turn an insulating oxide or halide with moments into a metal.", "r²SCAN+rVV10 can give a metal moments that are too large, or that the real one lacks, and can choose the wrong order."], "caution": "The crystal's structure or ground state is in some doubt; see the notes after the results.", "values": {"band_gap_eV": 0.17, "gap_type": "direct", "valence_top_at": "zone-boundary point k = (0.5, 0.5, −0.5)", "conduction_bottom_at": "zone-boundary point k = (0.5, 0.5, −0.5)", "least_direct_gap_eV": 0.17, "band_gap_with_spin_orbit_eV": null}, "structure": {"cell": {"a": 6.739, "b": 8.936, "c": 6.91, "beta": 92.35}, "sites": [["Li", "1a", 0, 0, 0], ["Ba", "1b", 0, 0.5, 0], ["Pu", "2l", 0.5, 0.2352, 0.5], ["Br", "2m", 0.2509, 0, 0.657], ["Br", "2n", 0.261, 0.5, 0.6214], ["Br", "4o", 0.2478, 0.2183, 0.1477]], "relaxed_in": "r²SCAN+rVV10", "starting_structure": "a calculated one from the Alexandria database"}, "ground_state": {"method": "r²SCAN+rVV10", "program": "dft", "energy_above_hull_meV_per_atom": 76, "band_gap_eV": 0.0, "band_gap_with_spin_orbit_eV": 0.0, "magnetic_order": "ferromagnetic", "kind_of_order_is_decided_in_this_method": false}, "notes_on_the_results": {"notes": ["Both edges belong to the majority spin.", "The valence bands are as high at the zone-boundary point k = (0, 0.5, 0), to within 0.01 eV.", "The remaining notes are on the crystal's structure and ground state.", "The magnetic order is undecided, since the lowest states are too close to rank with confidence.", "The ground state's Fermi level lies about 0.1 eV above a gap of about 0.4 eV, with 1 electron between them for every 12 atoms. DFT can miss strong correlation in the 5f bands of plutonium, so the real states at the Fermi level may be quite different."]}, "run_times": {"this_property": ["HSE06 single point with band energies, 3 runs (12 atoms, 32 k-points, spin-polarised): from 8.1 min (bands at 5 k-points) to 51 min (bands at 9 k-points) on 32 vCPUs (Intel Xeon), summing to 67 min.", "PBEsol+U single point, 2 runs (12 atoms, 8 k-points, spin-polarised): 38 to 52 s each on 4 vCPUs (Intel Xeon).", "PBEsol+U search for the lowest filling of the orbitals (12 atoms, 8 k-points, spin-polarised, light settings): 4.9 min on 4 vCPUs (Intel Xeon).", "Together these used 36 vCPU-hours."]}}